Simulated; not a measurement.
{"material": "AlN with Sc on 25% of the cation sites, with the dopants confined to every second basal plane, stress-free", "series": ["AlN with 12 Sc on cation sites, in a cell of 48 formula units, stress-free: the dopants' arrangement changes", "AlN with n Sc on cation sites, in a cell of 48 formula units, with the dopants confined to every second basal plane, stress-free: the number n changes", "AlN with 12 X on cation sites, in a cell of 48 formula units, with the dopants confined to every second basal plane, stress-free: the element X changes"], "method": "Plane-wave PAW DFT in our DFT code, with static nuclei, in a neutral periodic cell of 48 formula units, Al36Sc12N48. Structures were searched with the learned potential PET-MAD, which also proposed the steps, and relaxed on r²SCAN+rVV10's forces at the k-point (¼, ¼, ¼). Values in r²SCAN, PBEsol and LDA are each relaxed again in that functional, on its own lattice, and HSE06's are single points on the r²SCAN+rVV10 structures. Energies, gaps and charges are taken on four k-points that include Γ, after a search for lower electronic states, which also tries spin in the main method, and in the others if the gap is narrow. A gap is between the last filled and the first empty level there, a defect's included. The smooth cutoff is centred at 570 eV, or 510 eV in HSE06. The cell's size and c/a are free, and it keeps its hexagonal or cubic shape. Coordinations are Hoppe's effective ones, with their weighted bond lengths. The layered structure is the wurtzite's own cell, relaxed with each column's mean buckling held at zero, so it needn't be a minimum. Rock salt and zinc blende have a quasi-random arrangement of their own. Two cells' levels are lined up by the mean electrostatic potential at their N atoms. There is no vibrational, surface or interface energy.", "known_errors": ["The checks against measurements give mean differences, for r²SCAN+rVV10 unless another method is named. Our marks were set beforehand. A value's is in brackets, and changes between compositions or stresses have to be within 50% of their size, with 80% going the right way.", "The lattice constant a, against AlScN and GaScN films: 0.8% off on 13 values (mark 1%); the changes are 31% off; 9 of 9 go the right way. This met our marks.", "The ratio c/a, against AlScN, AlBN, GaScN and ZnMgO films: 0.9% off on 20 values (mark 1.5%); the changes are 33% off; 12 of 12 go the right way. This met our marks.", "The HSE06 gap, against AlScN, AlBN, AlYN and ZnMgO films: 12% off on 13 values (mark 10%); the changes are 39% off; 7 of 8 go the right way. This missed our marks.", "The dopant's share past which rock salt is lower than wurtzite, against where it first appears in films: 33% off on 4 values (mark 25%). This missed our marks. It's 49% against 35 to 40% in AlScN, 37% against 58% in ZnMgO, and 19% against 30% in AlCrN.", "Other dopants weren't checked, nor the effects of vacancies or strain.", "VASP's r²SCAN+rVV10 differs by 1% on 7 energies (of 339 meV per formula unit on average).", "In undoped crystals, on 33 energies (of 350 meV per formula unit on average), the differences from the RPA are 3% for r²SCAN+rVV10, 5% for r²SCAN, 9% for PBEsol, 6% for LDA and 4% for HSE06.", "A doped cell's stress-free phases are searched twice, the second time harder. So a lower form may remain.", "Another quasi-random arrangement of the dopants changed 36 energies between phases by 5% on average, and 27 meV per formula unit at most."], "energy_over_the_wurtzite_phase_meV_per_formula_unit": {"layered hexagonal (held flat)": {"r²SCAN+rVV10": 130.5, "r²SCAN": 141.5, "PBEsol": 92.8, "LDA": 85.2, "HSE06": 125.5, "methods_agree_on_the_sign": "yes"}, "rock salt": {"r²SCAN+rVV10": 122.8, "r²SCAN": 168.0, "PBEsol": 45.7, "LDA": 23.8, "HSE06": 125.5, "methods_agree_on_the_sign": "yes"}, "zinc blende": {"r²SCAN+rVV10": 64.8, "r²SCAN": 64.5, "PBEsol": 64.6, "LDA": 66.9, "HSE06": 68.9, "methods_agree_on_the_sign": "yes"}}, "lowest_of_these": {"r²SCAN+rVV10": "wurtzite", "r²SCAN": "wurtzite", "PBEsol": "wurtzite", "LDA": "wurtzite", "HSE06": "wurtzite"}, "changes": {"from": "AlN with Sc on 25% of the cation sites, stress-free", "the wurtzite phase's own energy, in meV per formula unit": {"r²SCAN+rVV10": 34.9, "r²SCAN": 34.4, "PBEsol": 28.8, "LDA": 29.6, "HSE06": 34.7, "methods_agree_on_the_sign": "yes"}, "the layered hexagonal (held flat) phase's energy over the wurtzite phase's, in meV per formula unit": {"r²SCAN+rVV10": 18.9, "r²SCAN": 19.2, "PBEsol": 18.0, "LDA": 18.8, "HSE06": 15.8, "methods_agree_on_the_sign": "yes"}, "the rock salt phase's energy over the wurtzite phase's, in meV per formula unit": {"r²SCAN+rVV10": -34.9, "r²SCAN": -34.4, "PBEsol": -28.8, "LDA": -29.6, "HSE06": -34.8, "methods_agree_on_the_sign": "yes"}, "the zinc blende phase's energy over the wurtzite phase's, in meV per formula unit": {"r²SCAN+rVV10": -35.0, "r²SCAN": -34.4, "PBEsol": -28.8, "LDA": -29.6, "HSE06": -34.8, "methods_agree_on_the_sign": "yes"}, "the wurtzite phase's gap, in eV": {"r²SCAN+rVV10": 0.0, "r²SCAN": -0.02, "PBEsol": 0.07, "LDA": 0.08, "HSE06": 0.05, "methods_agree_on_the_sign": "too close to tell"}, "the wurtzite phase's last filled and first empty levels, in eV": {"HSE06": [-0.02, 0.03]}}, "phases": {"wurtzite": {"search": "PET-MAD relaxed 51 starts, of which 51 kept this phase, and r²SCAN+rVV10 refined 2.", "r²SCAN+rVV10": {"a_A": 3.213, "c_A": 5.046, "c_over_a": 1.571, "mean_u": 0.3873, "least_and_most_buckling_of_a_column_A": [0.37, 0.65], "volume_per_cation_site_A3": 22.55, "by_element": {"Al": {"coordination": 4.0, "bond_A": 1.909, "bader_charge_e": 2.49}, "Sc": {"coordination": 3.9, "bond_A": 2.045, "bader_charge_e": 1.87}, "N": {"coordination": 3.9, "bond_A": 1.933, "bader_charge_e": -2.34}}}, "r²SCAN": {"a_A": 3.216, "c_A": 5.056}, "PBEsol": {"a_A": 3.219, "c_A": 5.038}, "LDA": {"a_A": 3.194, "c_A": 4.993}, "gap_eV": {"r²SCAN+rVV10": 3.93, "r²SCAN": 3.95, "PBEsol": 3.5, "LDA": 3.48, "HSE06": 4.86}}, "layered hexagonal (held flat)": {"r²SCAN+rVV10": {"a_A": 3.4, "c_A": 4.25, "c_over_a": 1.25, "mean_u": 0.5, "least_and_most_buckling_of_a_column_A": [0.0, 0.0], "volume_per_cation_site_A3": 21.27, "by_element": {"Al": {"coordination": 4.6, "bond_A": 1.983, "bader_charge_e": 2.51}, "Sc": {"coordination": 4.8, "bond_A": 2.07, "bader_charge_e": 1.88}, "N": {"coordination": 4.6, "bond_A": 2.002, "bader_charge_e": -2.35}}}, "r²SCAN": {"a_A": 3.404, "c_A": 4.256}, "PBEsol": {"a_A": 3.406, "c_A": 4.244}, "LDA": {"a_A": 3.38, "c_A": 4.204}, "gap_eV": {"r²SCAN+rVV10": 2.65, "r²SCAN": 2.68, "PBEsol": 2.15, "LDA": 2.1, "HSE06": 3.54}, "last_filled_and_first_empty_levels'_shifts_from_the_wurtzite_phase_eV": {"HSE06": [1.35, 0.03]}}, "rock salt": {"search": "PET-MAD relaxed 51 starts, of which 51 kept this phase, and r²SCAN+rVV10 refined 2.", "r²SCAN+rVV10": {"a_A": 4.17, "volume_per_cation_site_A3": 18.12, "by_element": {"Al": {"coordination": 5.9, "bond_A": 2.055, "bader_charge_e": 2.53}, "Sc": {"coordination": 5.9, "bond_A": 2.152, "bader_charge_e": 1.89}, "N": {"coordination": 5.8, "bond_A": 2.075, "bader_charge_e": -2.37}}}, "r²SCAN": {"a_A": 4.175}, "PBEsol": {"a_A": 4.171}, "LDA": {"a_A": 4.136}, "gap_eV": {"r²SCAN+rVV10": 2.16, "r²SCAN": 2.18, "PBEsol": 1.67, "LDA": 1.61, "HSE06": 2.98}, "last_filled_and_first_empty_levels'_shifts_from_the_wurtzite_phase_eV": {"HSE06": [1.11, -0.76]}}, "zinc blende": {"search": "PET-MAD relaxed 51 starts, of which 51 kept this phase, and r²SCAN+rVV10 refined 2.", "r²SCAN+rVV10": {"a_A": 4.49, "volume_per_cation_site_A3": 22.63, "by_element": {"Al": {"coordination": 4.0, "bond_A": 1.907, "bader_charge_e": 2.48}, "Sc": {"coordination": 4.0, "bond_A": 2.065, "bader_charge_e": 1.87}, "N": {"coordination": 3.9, "bond_A": 1.933, "bader_charge_e": -2.33}}}, "r²SCAN": {"a_A": 4.496}, "PBEsol": {"a_A": 4.494}, "LDA": {"a_A": 4.458}, "gap_eV": {"r²SCAN+rVV10": 3.41, "r²SCAN": 3.44, "PBEsol": 2.91, "LDA": 2.91, "HSE06": 4.19}, "last_filled_and_first_empty_levels'_shifts_from_the_wurtzite_phase_eV": {"HSE06": [-0.18, -0.84]}}}, "r²SCAN+rVV10_structure_of_the_wurtzite_phase": {"cell_A": [[9.638, 0.0, 0.0], [0.0, 11.129, 0.0], [0.0, 0.0, 10.092]], "fractional_positions": {"Al": "0.9976 0.0074 0.9994; 0.1603 0.2472 0.9997; 0.9979 0.1667 0.2501; 0.1598 0.4131 0.2562; 0.9937 0.0052 0.5015; 0.1577 0.2504 0.5002; 0.9986 0.1674 0.7505; 0.1637 0.4122 0.7471; 0.9958 0.6631 0.2599; 0.1609 0.9214 0.2541; 0.9911 0.4943 0.5020; 0.9988 0.6646 0.7442; 0.1629 0.9215 0.7504; 0.3330 0.1747 0.2550; 0.5072 0.4145 0.2556; 0.5068 0.2521 0.5017; 0.3299 0.1707 0.7472; 0.5037 0.4184 0.7474; 0.3334 0.6662 0.2562; 0.5049 0.9196 0.2575; 0.3320 0.6659 0.7508; 0.5013 0.9186 0.7482; 0.8349 0.2496 0.9996; 0.6687 0.1670 0.2577; 0.8324 0.4142 0.2541; 0.6735 0.0031 0.5024; 0.8347 0.2494 0.5001; 0.6711 0.1680 0.7441; 0.8301 0.4127 0.7483; 0.6704 0.4952 0.9993; 0.6717 0.6628 0.2553; 0.8348 0.9169 0.2583; 0.6755 0.4953 0.5007; 0.8331 0.7477 0.5016; 0.6697 0.6616 0.7488; 0.8369 0.9183 0.7444", "Sc": "0.9948 0.4930 0.9955; 0.1615 0.7547 0.9984; 0.1595 0.7528 0.4948; 0.3303 0.0060 0.9990; 0.5047 0.2522 0.9933; 0.3326 0.0100 0.4918; 0.3313 0.4939 0.9990; 0.5044 0.7464 0.9962; 0.3327 0.4901 0.4914; 0.5087 0.7495 0.4971; 0.6754 0.0039 0.9973; 0.8358 0.7508 0.9964", "N": "0.9966 0.0017 0.1906; 0.1641 0.2493 0.1911; 0.9958 0.1664 0.4395; 0.1460 0.4090 0.4422; 0.9995 0.0037 0.6891; 0.1628 0.2481 0.6882; 0.9973 0.1691 0.9419; 0.1626 0.4014 0.9328; 0.9976 0.4992 0.2031; 0.1637 0.7506 0.2125; 0.9861 0.6561 0.4469; 0.1505 0.9291 0.4383; 0.9970 0.4969 0.6935; 0.1661 0.7528 0.7038; 0.9999 0.6621 0.9286; 0.1532 0.9288 0.9369; 0.3337 0.0034 0.2136; 0.5032 0.2493 0.2020; 0.3326 0.1907 0.4423; 0.5205 0.4108 0.4416; 0.3329 0.0022 0.7023; 0.5011 0.2505 0.6936; 0.3213 0.1774 0.9338; 0.5118 0.4239 0.9334; 0.3330 0.4958 0.2141; 0.5029 0.7499 0.2104; 0.3336 0.6655 0.4408; 0.5144 0.9263 0.4430; 0.3318 0.4979 0.7021; 0.5019 0.7487 0.7068; 0.3299 0.6655 0.9376; 0.5028 0.9196 0.9345; 0.6705 0.0014 0.2057; 0.8326 0.2497 0.1919; 0.6705 0.1668 0.4471; 0.8327 0.4105 0.4425; 0.6688 0.0008 0.6926; 0.8358 0.2495 0.6882; 0.6812 0.1728 0.9294; 0.8207 0.4062 0.9358; 0.6690 0.4987 0.1908; 0.8346 0.7510 0.2052; 0.6820 0.6554 0.4416; 0.8346 0.9155 0.4479; 0.6690 0.4983 0.6883; 0.8325 0.7503 0.6923; 0.6729 0.6513 0.9346; 0.8481 0.9230 0.9300"}}, "run_times": ["one phase's search with PET-MAD, and its r²SCAN+rVV10 relaxations in our DFT code, 4 runs (96 atoms): 105 to 191 s each on 8 vCPUs (AMD EPYC).", "one phase's search with PET-MAD, and its r²SCAN+rVV10 relaxations in our DFT code, 2 runs (96 atoms): 119 to 142 s each on 4 vCPUs (AMD EPYC).", "one route's r²SCAN+rVV10 relaxations and elastic bands in our DFT code, with starts and steps from PET-MAD (96 atoms): 439 s on 8 vCPUs (AMD EPYC).", "r²SCAN+rVV10 single points in our DFT code, with a search for lower electronic states and Bader charges (96 atoms): 1,434 s on 8 vCPUs (Intel Xeon).", "the phases, bands and saddle relaxed again in r²SCAN, in our DFT code, with steps from PET-MAD (96 atoms): 473 s on 8 vCPUs (Intel Xeon).", "r²SCAN single points in our DFT code, with a search for lower electronic states (96 atoms): 1,176 s on 8 vCPUs (Intel Xeon).", "the phases, bands and saddle relaxed again in PBEsol, in our DFT code, with steps from PET-MAD (96 atoms): 700 s on 8 vCPUs (Intel Xeon).", "PBEsol single points in our DFT code, with a search for lower electronic states (96 atoms): 82 s on 8 vCPUs (Intel Xeon).", "the phases, bands and saddle relaxed again in LDA, in our DFT code, with steps from PET-MAD (96 atoms): 912 s on 8 vCPUs (Intel Xeon).", "LDA single points in our DFT code, with a search for lower electronic states (96 atoms): 93 s on 8 vCPUs (Intel Xeon).", "HSE06 single points in our DFT code, with a search for lower electronic states (96 atoms): 1,440 s on 16 vCPUs (AMD EPYC 9755)."]}